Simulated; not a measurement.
{"formula": "RbSr2Nb3O10", "space_group": "P4/mmm", "property": "spin–orbit splittings at the band edges", "method": {"name": "r²SCAN with spin–orbit coupling", "program": "dft", "known_error": "In our tests on 11 semiconductors with no atom heavier than tellurium, r²SCAN's split-off energies were typically 5% under the measured ones (in Carrier and Wei, arXiv:cond-mat/0403409), while its gaps are usually too narrow, and its spin splittings have had only one test against measurement (Sakano et al., arXiv:1205.3005)."}, "notes": ["The bands, and so the gap, were made self-consistent with spin–orbit coupling, with no atom moved.", "The crystal has an inversion, which with time reversal keeps every level twofold, so no band's spins are split.", "Coordinates of k are in the reciprocal axes of the conventional cell.", "The remaining notes are on the crystal's structure and ground state.", "The gap in r²SCAN is typically 20 to 30% too narrow, by our tests."], "structure": {"cell": {"a": 3.933, "c": 15.24}, "sites": [["Rb", "1a", 0, 0, 0], ["Sr", "2g", 0, 0, 0.3542], ["Nb", "1d", 0.5, 0.5, 0.5], ["Nb", "2h", 0.5, 0.5, 0.2134], ["O", "2e", 0, 0.5, 0.5], ["O", "2h", 0.5, 0.5, 0.0979], ["O", "2h", 0.5, 0.5, 0.372], ["O", "4i", 0, 0.5, 0.2406]], "relaxed_in": "r²SCAN", "starting_structure": "a measured one from the Crystallography Open Database"}, "values": {"r²SCAN_gap_without_the_coupling_eV": 1.99, "r²SCAN_gap_with_the_coupling_eV": 1.99, "valence_top_at": "A", "conduction_bottom_at": "near k = (0, 0, 0.49)", "valence_spin_splitting_meV": 0, "valence_spin_splitting_coefficient_α_eV_Å": 0, "conduction_spin_splitting_meV": 0, "conduction_spin_splitting_coefficient_α_eV_Å": 0}, "ground_state": {"method": "r²SCAN", "program": "dft", "energy_above_hull_meV_per_atom": 0, "magnetic_order": "none"}, "notes_on_the_results": {"notes": ["Without the coupling, neither edge is a threefold level that lies clear of the other bands, so no split-off energy is given."]}, "run_times": {"this_property": ["r²SCAN+SOC single point with band energies (16 atoms, 36 k-points, with a search for the band edges): 1.9 min on 16 vCPUs (AMD EPYC)."]}}